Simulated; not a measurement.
{"formula": "Rb3Li2GaMo4O16", "space_group": "I-42d", "property": "electric field gradients and quadrupole couplings", "method": {"name": "r²SCAN", "program": "dft", "known_error": "In our tests on 74 crystals, 83 quadrupole couplings of various elements lay typically 10% from the measured ones, and within 25% four times in five, though small ones can be far off."}, "notes": ["The gradients are for atoms at rest. Vzz is the tensor's principal value of largest size. A coupling is the size of eQVzz/h, for the isotope's tabulated quadrupole moment Q (Stone, IAEA, INDC(NDS)-0833, 2021). A site's number counts its element's sites in the structure's order.", "The remaining notes are on the crystal's structure and ground state.", "In a wide-gap oxide of Ti, V, Nb, Ta, Mo or W, the gap in r²SCAN is typically 0 to 15% below the measured edge of absorption, by our tests."], "values": {"sites": {"Rb1": {"Vzz_1e21_V_per_m2": -2.0, "asymmetry": 0.0, "isotope": "87Rb", "quadrupole_coupling_size_MHz": 6.44, "highest_NQR_line_MHz": 3.22}, "Rb2": {"Vzz_1e21_V_per_m2": -2.45, "asymmetry": 0.57, "isotope": "87Rb", "quadrupole_coupling_size_MHz": 7.91, "highest_NQR_line_MHz": 4.17}, "Li": {"Vzz_1e21_V_per_m2": 0.015, "asymmetry": 0.22, "isotope": "7Li", "quadrupole_coupling_size_MHz": 0.015, "highest_NQR_line_MHz": 0.007}, "Ga": {"Vzz_1e21_V_per_m2": -1.49, "asymmetry": 0.0, "Vzz_axis": "along c", "isotope": "69Ga", "quadrupole_coupling_size_MHz": 6.17, "highest_NQR_line_MHz": 3.09}, "Mo": {"Vzz_1e21_V_per_m2": 2.24, "asymmetry": 0.75, "isotope": "95Mo", "quadrupole_coupling_size_MHz": 1.19, "highest_NQR_line_MHz": 0.328}, "O1": {"Vzz_1e21_V_per_m2": -2.56, "asymmetry": 0.71, "isotope": "17O", "quadrupole_coupling_size_MHz": 1.58, "highest_NQR_line_MHz": 0.439}, "O2": {"Vzz_1e21_V_per_m2": -1.93, "asymmetry": 0.71, "isotope": "17O", "quadrupole_coupling_size_MHz": 1.2, "highest_NQR_line_MHz": 0.332}, "O3": {"Vzz_1e21_V_per_m2": 6.97, "asymmetry": 0.25, "isotope": "17O", "quadrupole_coupling_size_MHz": 4.31, "highest_NQR_line_MHz": 1.28}, "O4": {"Vzz_1e21_V_per_m2": -2.05, "asymmetry": 0.75, "isotope": "17O", "quadrupole_coupling_size_MHz": 1.27, "highest_NQR_line_MHz": 0.351}}}, "structure": {"cell": {"a": 11.818, "c": 11.908}, "sites": [["Rb", "4a", 0, 0, 0], ["Rb", "8d", 0.3634, 0.25, 0.125], ["Li", "8d", 0.8756, 0.25, 0.125], ["Ga", "4b", 0, 0, 0.5], ["Mo", "16e", 0.1048, 0.1427, 0.2699], ["O", "16e", 0.0297, 0.6472, 0.0417], ["O", "16e", 0.0619, 0.6918, 0.4354], ["O", "16e", 0.0754, 0.6005, 0.6608], ["O", "16e", 0.1644, 0.2217, 0.9733]], "relaxed_in": "r²SCAN", "starting_structure": "a measured one from the Crystallography Open Database"}, "ground_state": {"method": "r²SCAN", "program": "dft", "energy_above_hull_meV_per_atom": 9, "magnetic_order": "none"}, "notes_on_the_results": {"notes": ["By Löwdin's projections, Ga's p orbital along the axis of Vzz holds 0.44 electrons, and the two across it 0.44 each on average. These counts move charge from anions to cations, so they compare only between sites with like neighbours, and to about 0.03 electron. In our tests an imbalance of under 0.2 electron followed the gradient poorly."]}, "run_times": {"this_property": ["r²SCAN single point with electric field gradients (52 atoms, 4×4×4 k-mesh): 22 s on 16 vCPUs (Intel Xeon).", "r²SCAN single point (52 atoms, 4×4×4 k-mesh): 55 s on 16 vCPUs (Intel Xeon).", "Together these used 21 vCPU-minutes."]}}